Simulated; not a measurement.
{"formula": "ScCrFe", "space_group": "C2/m", "property": "Bader charges", "method": {"name": "r²SCAN, with Bader's analysis of the density", "program": "our DFT code", "known_error": "In our tests on over 100 crystals, our DFT code's and VASP's mean charges of an element differed by 0.01 e in the median, and by about 0.3 e at most, in perchlorates, where our DFT code's match a calculation with all the electrons."}, "notes": ["A Bader charge is not an oxidation state: in a salt it's usually smaller, and in an alloy it also counts how the atoms share the space.", "Our own script averages the atoms' charges, and gives any maximum of the density on a bond between two like atoms of a non-metal or metalloid to those atoms.", "Electrons between the atoms, as in an electride, count as an atom's unless the density has a maximum there.", "The remaining notes are on the crystal's structure and ground state.", "r²SCAN puts the magnetic metals Cr, Fe and Co too low in energy beside many of their compounds, so one that has been made can seem unstable, most of all where that element is among its competing phases.", "A non-collinear magnetic order, of which none was calculated, may be lower.", "r²SCAN can give a metal moments that are too large, or that the real one lacks, and can choose the wrong order.", "r²SCAN's large moments on Cr made several metals' volumes over 5% too large in our tests."], "structure": {"cell": {"a": 8.657, "b": 5.135, "c": 4.969, "beta": 120.78}, "sites": [["Sc", "4i", 0.375, 0, 0.6248], ["Cr", "2a", 0, 0, 0], ["Cr", "2c", 0, 0, 0.5], ["Fe", "4e", 0.25, 0.25, 0]], "relaxed_in": "r²SCAN", "starting_structure": "a calculated one from the Alexandria database"}, "values": {"mean_charges_e": {"Sc": 1.42, "Cr": -0.39, "Fe": -1.02}, "mean_basin_volumes_Å3": {"Sc": 11.7, "Cr": 17.0, "Fe": 18.8}}, "ground_state": {"method": "r²SCAN", "program": "our DFT code", "energy_above_hull_meV_per_atom": 126, "magnetic_order": "ferrimagnetic"}, "notes_on_the_results": {"notes": ["The remaining notes are on the crystal's structure and ground state.", "The crystal's relaxation began in space group Imma with 6 atoms in the primitive cell, and didn't keep that symmetry."]}, "run_times": {"this_property": ["Our DFT code, r²SCAN single point with Bader charges (6 atoms, 10×10×10 k-mesh, spin-polarised): 43 s on 16 vCPUs (AMD EPYC)."]}}